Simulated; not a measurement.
{"material": "Fm-3m PtSn₂(110) on Pnma PdGe(101)", "family": "joints between two conductors", "design": {"substrate": "PdGe", "film": "PtSn2", "fit": 1}, "method": "One abrupt interface between two stoichiometric slabs in vacuum, at 0 K, with the film strained to the substrate. Indices are on the axes of each space group's standard setting. Each crystal was relaxed beforehand in r²SCAN+rVV10 in VASP. The learned potential PET-MAD ranked its faces and endings, and with D3 chose the arrangement, and but for magnetic metals and some other magnets set the film's thinning and inner displacements and each slab's far face, which DFT holds as they are. r²SCAN+rVV10 in our DFT code (PAW, 480 eV, dipole correction) relaxed up to 6 Å on each side of the interface, and the same atoms of each slab alone, for up to three pairs of endings. The values are those of the pair with the highest work of separation less the cost of its two cuts, which is the potential's less what the bare slabs gain in DFT.", "check_against_measurements": {"summary": "The works were compared with published values for 30 pairs. The 6 pairs of solid elements, whose values rest on estimated surface energies, were 0.27 J/m² off (root mean square), but the 24 of a metal on a carbide, nitride or boride, mostly measured as liquid drops and then raised by 28% (the median by which the solid metals' calculated surface energies exceed their liquids' measured surface tensions), were 1.3 J/m² too high on average, and their differences hardly beat predicting none (1.15 against 1.26 J/m²). The work functions of 41 faces, nearly all of elements, were 0.31 eV off, and 0.11 eV too low on average. Works between other compounds, and the distance, are unchecked. About a fifth of the library was added after this comparison: most of its magnets, ordered alloys and semimetals, every crystal of over 24 atoms, and those with Pr, Nd or a noble gas.", "properties": {"work of separation": {"bar": "missed, with an error in a change of 1.18 J/m², against a bar of 0.45 and 1.44 for predicting no change", "least_change_taken_as_resolved": "1.45 J/m²"}, "contact potential": {"bar": "missed, with an error in a change of 0.41 eV, against a bar of 0.30 and 0.82 for predicting no change", "least_change_taken_as_resolved": "0.45 eV"}}}, "warnings": ["Nothing tests how far the two crystals would react in time, or whether this interface could be grown. Other faces, endings or oxygen contents can give very different values."], "substrate": {"formula": "PdGe", "space_group": "Pnma", "lattice_lengths_A": [5.766, 3.518, 6.301], "face": "(101)", "cells_in_the_ending": 1, "outer_planes_before_relaxing": "Pd₂Ge, Ge at 0.9 Å, Ge at 1.8 Å, Pd₂Ge at 2.6 Å", "on_the_relaxed_bare_face": "each element's outermost atom lies at a depth of 0.0 Å for Ge and 0.0 Å for Pd", "bare_work_function_eV": 4.73}, "film": {"formula": "PtSn2", "space_group": "Fm-3m", "lattice_lengths_A": [6.455, 6.455, 6.455], "face": "(110)", "cells_in_the_ending": 1, "outer_planes_before_relaxing": "PtSn₂, PtSn₂ at 2.3 Å", "on_the_relaxed_bare_face": "each element's outermost atom lies at a depth of 0.0 Å for Sn and 0.3 Å for Pt", "note": "The lattice lengths are the unstrained crystal's, and the bare levels the strained film's.", "bare_work_function_eV": 4.57}, "fit": "4 cells of PtSn₂(110) on 4 of PdGe(101), with [1-10] along [1-1-1], in 120.2 Å² and 168 atoms; the film is strained by +3.9% and −1.8% in the plane and −1.1% along its normal", "values": {"work_of_separation_J_per_m2": 1.69, "shortest_distance_across_A": 2.6, "contact_potential_eV": -0.16}, "standard_errors": {"work_of_separation_J_per_m2": 0.05, "contact_potential_eV": 0.08, "shortest_distance_across_A": 0.06}, "definitions": {"work_of_separation_J_per_m2": "The energy to part the interface into two relaxed slabs, with the film still strained.", "shortest_distance_across_A": "The shortest distance between an atom of the substrate and one of the film.", "contact_potential_eV": "The film's work function less the substrate's, on the bare faces that join.", "standard_errors": "Rough allowances for tied endings, a field in a slab, charge in r²SCAN's bands or a semimetal's gap on the k-mesh. They aren't statistical, and leave out the method's own error."}, "search": ["the learned potential PET-MAD, with D3's dispersion, relaxed 32 placings of 2 pairs of endings, and has a work of separation of 1.87 J/m² for this one", "PdGe ends, before relaxing and in one cell of its face, in Pd₂Ge, Ge at 0.9 Å, Ge at 1.8 Å, Pd₂Ge at 2.6 Å", "PtSn₂ ends, before relaxing and in one cell of its face, in PtSn₂, PtSn₂ at 2.3 Å"], "other_endings": ["in the same DFT with PdGe ending in Ge, Pd₂Ge at 0.8 Å, Pd₂Ge at 2.5 Å, which ranks 0.06 J/m² behind: contact potential −0.33 eV and work of separation 1.58 J/m², with a bare work function of 4.89 eV for PdGe and Pt–Ge nearest across (its joined cell's furthest atom, of Sn, moved 1.48 Å; less sure, for a rearranged joined cell)", "another pair of endings ties with the first, in this ranking or in the potential's alone, so its values could have come first"], "bonding": "shortest distance across 2.60 Å (Sn–Pd, the film's atom first); contacts within 1.17 times their covalent radii and 0.7 Å of both atoms' shortest: Sn–Pd 7.5 per nm² at 2.60–3.10 Å, Pt–Ge 2.5 per nm² at 2.66–2.81 Å, Sn–Ge 3.3 per nm² at 2.82–2.99 Å, Pt–Pd 5.0 per nm² at 2.83–3.10 Å", "structure": {"cell_A": [[3.518, 8.541, 0.0], [-10.555, 8.541, 0.0], [0.0, 0.0, 38.4]], "symbols": "Pd Pd Ge Ge Ge Ge Pd Pd Pd Pd Ge Ge Ge Ge Pd Pd Pd Pd Ge Ge Ge Ge Pd Pd Pd Pd Ge Ge Ge Ge Pd Pd Pd Pd Ge Ge Ge Ge Pd Pd Pd Pd Ge Ge Ge Ge Pd Pd Pd Pd Ge Ge Ge Ge Pd Pd Pd Pd Ge Ge Ge Ge Pd Pd Pd Pd Ge Ge Ge Ge Pd Pd Pd Pd Ge Ge Ge Ge Pd Pd Pd Pd Ge Ge Ge Ge Pd Pd Pd Pd Ge Ge Ge Ge Pd Pd Pt Sn Sn Pt Sn Sn Pt Sn Sn Pt Sn Sn Pt Sn Sn Pt Sn Sn Pt Sn Sn Pt Sn Sn Pt Sn Sn Pt Sn Sn Pt Sn Sn Pt Sn Sn Pt Sn Sn Pt Sn Sn Pt Sn Sn Pt Sn Sn Pt Sn Sn Pt Sn Sn Pt Sn Sn Pt Sn Sn Pt Sn Sn Pt Sn Sn Pt Sn Sn Pt Sn Sn", "substrate_atoms": 96, "positions_from_the_learned_potential_A": [[-4.4, 12.63, 7.01], [-9.68, 8.37, 7.03], [-4.4, 10.16, 6.89], [-7.92, 6.56, 7.52], [-6.16, 12.99, 8.62], [-6.15, 9.4, 9.24], [-4.39, 11.16, 9.49], [-6.16, 15.41, 9.51], [-4.4, 8.69, 11.08], [-6.16, 12.92, 11.12], [-4.4, 14.75, 11.26], [-4.4, 11.18, 11.94], [-6.16, 9.04, 12.86], [-6.17, 14.0, 13.57], [-7.92, 7.29, 13.69], [-6.16, 11.53, 13.74], [-4.35, 13.35, 15.31], [-6.14, 9.05, 15.35], [-4.41, 10.88, 15.58], [-7.85, 7.3, 16.19], [-6.08, 13.74, 17.22], [-6.17, 10.02, 17.83], [-4.42, 11.85, 17.94], [-6.04, 16.27, 17.85], [-4.4, 4.09, 7.01], [-6.16, 8.37, 7.03], [-0.88, 10.16, 6.89], [-4.4, 6.56, 7.52], [-2.64, 12.99, 8.62], [-2.63, 9.4, 9.24], [-0.87, 11.16, 9.49], [-6.16, 6.87, 9.51], [-0.88, 8.69, 11.08], [-2.64, 12.92, 11.12], [-4.4, 6.21, 11.26], [-0.88, 11.18, 11.94], [-2.64, 9.04, 12.86], [-6.17, 5.48, 13.49], [-4.4, 7.29, 13.68], [-2.65, 11.52, 13.72], [-4.44, 4.8, 15.26], [-2.68, 9.05, 15.29], [-0.86, 10.82, 15.5], [-4.4, 7.28, 16.18], [-6.13, 5.06, 17.17], [-2.52, 10.21, 17.75], [-0.68, 11.93, 17.79], [-6.1, 7.51, 17.95], [-7.92, 12.63, 7.01], [0.87, 8.37, 7.03], [-7.92, 10.16, 6.89], [2.64, 6.56, 7.52], [0.88, 4.45, 8.62], [-9.67, 9.4, 9.24], [-7.91, 11.16, 9.49], [0.88, 6.87, 9.51], [-7.92, 8.69, 11.08], [0.88, 4.38, 11.12], [-7.92, 14.75, 11.26], [-7.92, 11.18, 11.94], [-9.68, 9.04, 12.86], [0.92, 5.48, 13.54], [2.67, 7.29, 13.73], [0.9, 2.99, 13.73], [-7.95, 13.41, 15.38], [-9.68, 9.06, 15.34], [-7.93, 10.9, 15.57], [2.6, 7.28, 16.29], [0.94, 5.12, 17.91], [-9.75, 10.22, 17.85], [-7.74, 11.95, 17.86], [0.64, 7.66, 17.86], [-0.88, 4.09, 7.01], [-2.64, 8.37, 7.03], [-0.88, 1.62, 6.89], [-0.88, 6.56, 7.52], [-2.64, 4.45, 8.62], [0.88, 9.4, 9.24], [-0.87, 2.62, 9.49], [-2.64, 6.87, 9.51], [2.64, 8.69, 11.08], [-2.64, 4.38, 11.12], [-0.88, 6.21, 11.26], [-0.88, 2.64, 11.94], [0.88, 9.04, 12.86], [-2.64, 5.46, 13.52], [-0.88, 7.29, 13.62], [-2.65, 2.98, 13.7], [-0.86, 4.83, 15.22], [0.92, 9.02, 15.29], [-0.87, 2.33, 15.52], [-0.91, 7.26, 16.06], [-2.62, 5.26, 17.06], [0.92, 10.06, 17.71], [-1.06, 3.46, 17.79], [-2.59, 7.67, 17.8], [-6.21, 10.3, 31.23], [-3.81, 11.86, 31.51], [-6.86, 13.02, 31.5], [-8.42, 13.5, 29.11], [-7.81, 10.81, 29.17], [-4.63, 9.8, 29.17], [-6.22, 10.3, 26.9], [-3.82, 11.88, 26.91], [-6.85, 13.0, 26.9], [-8.42, 13.5, 24.65], [-7.78, 10.81, 24.65], [-4.65, 9.8, 24.65], [-6.17, 10.29, 22.41], [-3.77, 11.88, 22.36], [-6.82, 12.97, 22.46], [-8.43, 13.43, 20.3], [-7.78, 10.74, 20.25], [-4.59, 9.78, 20.15], [-4.46, 14.57, 31.23], [-5.57, 7.59, 31.51], [-8.62, 8.74, 31.5], [-10.18, 9.23, 29.11], [-6.05, 15.08, 29.17], [-6.39, 5.53, 29.17], [-4.46, 14.57, 26.9], [-5.58, 7.61, 26.91], [-8.61, 8.73, 26.9], [-10.18, 9.23, 24.65], [-6.02, 15.08, 24.65], [-6.41, 5.52, 24.65], [-4.44, 14.54, 22.38], [-5.58, 7.58, 22.4], [-8.59, 8.66, 22.45], [-10.07, 9.2, 20.28], [-6.01, 14.88, 20.09], [-6.39, 5.57, 20.0], [-1.82, 3.9, 31.23], [0.59, 5.46, 31.51], [-2.46, 6.61, 31.5], [-4.02, 7.1, 29.11], [-3.41, 4.4, 29.17], [-0.23, 3.39, 29.17], [-1.82, 3.9, 26.9], [0.58, 5.47, 26.91], [-2.46, 6.59, 26.9], [-4.02, 7.1, 24.65], [-3.38, 4.41, 24.65], [-0.26, 3.39, 24.65], [-1.87, 3.92, 22.39], [0.56, 5.5, 22.43], [-2.46, 6.63, 22.39], [-4.04, 7.14, 20.23], [-3.34, 4.52, 20.06], [-0.21, 3.37, 20.29], [-0.06, 8.17, 31.23], [-1.17, 1.19, 31.51], [-0.7, 10.88, 31.5], [-2.26, 11.37, 29.11], [-1.65, 8.67, 29.17], [1.53, 7.66, 29.17], [-0.06, 8.17, 26.9], [-1.18, 1.2, 26.91], [-0.7, 10.86, 26.9], [-2.26, 11.37, 24.65], [-1.62, 8.68, 24.65], [1.5, 7.66, 24.65], [-0.04, 8.19, 22.39], [-1.17, 1.21, 22.42], [-0.71, 10.88, 22.34], [-2.26, 11.36, 20.12], [-1.45, 8.57, 20.04], [1.73, 7.63, 20.23]], "relaxed_positions_A": [[-4.4, 12.63, 7.01], [-9.68, 8.37, 7.03], [-4.4, 10.16, 6.89], [-7.92, 6.56, 7.52], [-6.16, 12.99, 8.62], [-6.15, 9.4, 9.24], [-4.39, 11.16, 9.49], [-6.16, 15.41, 9.51], [-4.4, 8.69, 11.08], [-6.16, 12.92, 11.12], [-4.4, 14.75, 11.26], [-4.4, 11.18, 11.94], [-6.16, 9.04, 12.86], [-6.17, 14.02, 13.55], [-7.92, 7.3, 13.71], [-6.15, 11.54, 13.76], [-4.41, 13.36, 15.34], [-6.14, 9.05, 15.35], [-4.42, 10.89, 15.59], [-7.87, 7.3, 16.21], [-6.12, 13.72, 17.27], [-6.17, 10.07, 17.79], [-4.35, 11.9, 17.96], [-6.09, 16.27, 17.85], [-4.4, 4.09, 7.01], [-6.16, 8.37, 7.03], [-0.88, 10.16, 6.89], [-4.4, 6.56, 7.52], [-2.64, 12.99, 8.62], [-2.63, 9.4, 9.24], [-0.87, 11.16, 9.49], [-6.16, 6.87, 9.51], [-0.88, 8.69, 11.08], [-2.64, 12.92, 11.12], [-4.4, 6.21, 11.26], [-0.88, 11.18, 11.94], [-2.64, 9.04, 12.86], [-6.18, 5.48, 13.5], [-4.41, 7.29, 13.7], [-2.66, 11.54, 13.75], [-4.41, 4.8, 15.27], [-2.67, 9.06, 15.3], [-0.87, 10.84, 15.49], [-4.42, 7.27, 16.19], [-6.14, 5.13, 17.14], [-2.51, 10.19, 17.76], [-0.74, 11.95, 17.77], [-6.12, 7.58, 17.99], [-7.92, 12.63, 7.01], [0.87, 8.37, 7.03], [-7.92, 10.16, 6.89], [2.64, 6.56, 7.52], [0.88, 4.45, 8.62], [-9.67, 9.4, 9.24], [-7.91, 11.16, 9.49], [0.88, 6.87, 9.51], [-7.92, 8.69, 11.08], [0.88, 4.38, 11.12], [-7.92, 14.75, 11.26], [-7.92, 11.18, 11.94], [-9.68, 9.04, 12.86], [0.92, 5.46, 13.53], [2.64, 7.29, 13.74], [0.89, 2.98, 13.75], [-7.91, 13.4, 15.35], [-9.67, 9.06, 15.33], [-7.92, 10.9, 15.56], [2.59, 7.27, 16.28], [0.89, 5.17, 17.83], [-9.75, 10.19, 17.84], [-7.85, 11.98, 17.83], [0.64, 7.71, 17.89], [-0.88, 4.09, 7.01], [-2.64, 8.37, 7.03], [-0.88, 1.62, 6.89], [-0.88, 6.56, 7.52], [-2.64, 4.45, 8.62], [0.88, 9.4, 9.24], [-0.87, 2.62, 9.49], [-2.64, 6.87, 9.51], [2.64, 8.69, 11.08], [-2.64, 4.38, 11.12], [-0.88, 6.21, 11.26], [-0.88, 2.64, 11.94], [0.88, 9.04, 12.86], [-2.64, 5.46, 13.52], [-0.88, 7.28, 13.65], [-2.65, 2.98, 13.73], [-0.86, 4.8, 15.24], [0.88, 9.01, 15.31], [-0.88, 2.31, 15.52], [-0.92, 7.23, 16.08], [-2.61, 5.26, 17.09], [0.9, 10.1, 17.68], [-1.01, 3.46, 17.78], [-2.61, 7.67, 17.81], [-6.23, 10.3, 31.24], [-3.82, 11.86, 31.52], [-6.87, 13.01, 31.51], [-8.43, 13.5, 29.12], [-7.82, 10.8, 29.18], [-4.64, 9.79, 29.18], [-6.23, 10.3, 26.91], [-3.83, 11.87, 26.92], [-6.87, 12.99, 26.91], [-8.43, 13.5, 24.66], [-7.79, 10.81, 24.66], [-4.67, 9.79, 24.66], [-6.18, 10.29, 22.43], [-3.76, 11.88, 22.35], [-6.82, 12.96, 22.45], [-8.39, 13.42, 20.32], [-7.78, 10.73, 20.2], [-4.59, 9.79, 20.11], [-4.47, 14.57, 31.24], [-5.58, 7.59, 31.52], [-8.63, 8.74, 31.51], [-10.19, 9.23, 29.12], [-6.06, 15.07, 29.18], [-6.4, 5.52, 29.18], [-4.47, 14.57, 26.91], [-5.59, 7.6, 26.92], [-8.63, 8.72, 26.91], [-10.19, 9.23, 24.66], [-6.03, 15.08, 24.66], [-6.43, 5.52, 24.66], [-4.45, 14.54, 22.42], [-5.58, 7.58, 22.38], [-8.59, 8.66, 22.45], [-10.08, 9.21, 20.3], [-5.98, 14.89, 20.08], [-6.42, 5.57, 19.96], [-1.83, 3.89, 31.24], [0.58, 5.45, 31.52], [-2.48, 6.6, 31.51], [-4.03, 7.09, 29.12], [-3.42, 4.4, 29.18], [-0.24, 3.39, 29.18], [-1.83, 3.89, 26.91], [0.57, 5.47, 26.92], [-2.47, 6.59, 26.91], [-4.03, 7.09, 24.66], [-3.39, 4.4, 24.66], [-0.27, 3.38, 24.66], [-1.87, 3.91, 22.43], [0.58, 5.49, 22.42], [-2.46, 6.64, 22.38], [-4.02, 7.17, 20.22], [-3.38, 4.51, 20.08], [-0.21, 3.39, 20.28], [-0.07, 8.16, 31.24], [-1.18, 1.18, 31.52], [-0.72, 10.88, 31.51], [-2.27, 11.36, 29.12], [-1.66, 8.67, 29.18], [1.52, 7.66, 29.18], [-0.07, 8.16, 26.91], [-1.19, 1.2, 26.92], [-0.71, 10.86, 26.91], [-2.27, 11.36, 24.66], [-1.63, 8.67, 24.66], [1.49, 7.65, 24.66], [-0.04, 8.18, 22.44], [-1.17, 1.2, 22.41], [-0.7, 10.88, 22.34], [-2.22, 11.38, 20.15], [-1.42, 8.58, 20.03], [1.75, 7.62, 20.24]], "largest_force_eV_per_A": 0.018}, "run_times": ["structure search with the learned potential PET-MAD and D3 (168 atoms): 279 s on 16 vCPUs (AMD EPYC).", "r²SCAN+rVV10 relaxation of a slab in our DFT code, 5 runs (72 to 168 atoms): 71 to 839 s each on 16 vCPUs (Intel Xeon).", "r²SCAN+rVV10 single point of a slab in our DFT code, 2 runs (168 atoms): 533 to 604 s each on 60 vCPUs (Intel Xeon).", "r²SCAN+rVV10 single point of a slab in our DFT code, 3 runs (72 to 96 atoms): 192 to 316 s each on 16 vCPUs (Intel Xeon)."]}